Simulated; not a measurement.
{"material": "amorphous HfSiO₄", "defect": "Ta in place of Hf", "method": "These results are calculated by density functional theory, in the hybrid HSE06 unless a key names another functional. The film is modelled by 6 periodic cells, with no surface, which were chosen from 8 for a low energy, a wide gap and few dangling bonds. First the learned potential PET-MAD-S 1.6 quenched them from the melt at about 70 K/ps, with springs to keep hot anions from pairing. r²SCAN then aged each by keeping whichever of over 100 local disturbances lowered it, and r²SCAN+rVV10 relaxed it to zero stress. Plain r²SCAN then relaxed its atoms once more. Each site is a random Hf atom of a cell. The film only relaxes about the defect, and isn't melted or annealed with it, so an impurity that was there during growth may be bonded otherwise. Our plane-wave PAW DFT code relaxed each charge at fixed volume and spin, first in r²SCAN (500 eV) from distorted starts and from the neighbouring charges' structures, and then in HSE06 (450 eV) from the best of those, at Γ. Spin–orbit coupling and zero-point motion are left out. Charged cells have Kumagai and Oba's correction, and vertical levels that of Gake et al., both in our own code, with the film's dielectric constants from perturbation theory in r²SCAN, at Γ in one to three of its cells.", "known_error": "In our tests, mostly on vacancies, H and main-group guests in oxides and nitrides, a site's thermodynamic level in HSE06 moved by 0.05 eV in VASP at the same structures (root mean square), by 0.2 in a cell four times as large, and by 0.2 with 60% more starts, which moved a mean of six sites by 0.1. Most hardly moved, and a few by 1 eV or more. Those starts moved HSE06's vertical levels by 0.4 eV, and formation energies in both HSE06 and r²SCAN by 0.2, apart from two sites in Si₃N₄. Where we compared them, HSE06's gaps of such cells lay from about 1.5 eV under measured ones (SiO₂ and AlN) to about 1 over (Nb₂O₅), so whether a level near an edge is in a real film's gap isn't settled.", "check_against_measurements": "In HSE06, eleven vertical levels in amorphous oxides were 0.9 eV from measured absorption, photoemission and detrapping energies (root mean square), which misses our bar of 0.6, though an absorption also has the attraction that these leave out. The error in a change was 1.2 eV, against 2.1 for predicting none. HSE06's thermodynamic levels in two silicate glasses failed against redox potentials in melts: under 80% of pairs were in order, and changes were worse than predicting none. A melt compensates each charge and these cells don't, and the errors follow the defect's charge, by about 1 eV for each unit.", "definitions": "A level is the Fermi level at which two relaxed charges are equal in energy, whatever barrier lies between them. A vertical level keeps the atoms of its first charge, and has no attraction between electron and hole. Each method's edges are its own highest filled and lowest empty levels of the same cell with nothing added. They can be tail states, and they and the film's own traps can lie on the miscoordinated atoms that a fast quench leaves. U is the level at which a charge gains an electron less that at which it loses one. It is given only at sites where every carrier is on or beside the defect, and the spin on the Ta changes in both steps with no bond between anions made or broken, so its mean needn't be the difference of the mean levels. A carrier counts as spread if under about half of it lies in a sphere of 15 atoms' volume. So small a cell can't hold a shallow, hydrogen-like state. A state with no unpaired electron is spin-restricted. Each method has its own state of each charge, which is the lowest that it found, except that one with a spread carrier has to be 0.7 eV lower to count, and one with a carrier trapped elsewhere 0.5 eV. Charges that weren't tried can be lower, as the film itself can trap further carriers. A bond is any contact within 0.45 Å of the covalent radii's sum that no third atom bridges at over 80°. Formation energies have the Fermi level at the method's own valence edge, and exchange atoms with bcc Ta and hcp Hf. They leave out what the glass itself gained, where undoing the defect shows a gain. If the Ta held all the change, its formal valence would be the charge plus 4. An atom's spin or share is that in its Voronoi cell.", "charges_tried": ["+1", "0", "−1"], "site": "2 of 6", "place_angstrom": [9.53, 5.81, 10.0], "bonds_of_the_Hf_that_was_there_in_r2scan": "O at 2.11, O at 2.12, O at 2.12, O at 2.18, O at 2.19, O at 2.23, O at 2.28, O at 2.71 Å", "the_host_cells_atoms_by_number_of_bonds_in_r2scan": {"Hf": {"5": 3, "6": 8, "7": 5, "8": 2}, "O": {"2": 35, "3": 32, "4": 5}, "Si": {"4": 18}}, "structure_before_relaxing_made_from_the_r2scan_host": {"lattice_angstrom": [[11.216, -0.168, -0.146], [-0.168, 11.274, -0.493], [-0.139, -0.49, 11.715]], "positions_angstrom": {"Hf1": [1.93, 1.25, 8.39], "Hf2": [2.91, 9.06, 1.54], "Hf3": [10.09, 8.39, 4.92], "Hf4": [0.16, 4.84, 1.02], "Hf5": [2.87, 10.13, 9.76], "Hf6": [6.29, 4.38, 2.33], "Hf7": [3.73, 6.86, 9.02], "Hf8": [10.75, 9.46, 1.72], "Hf9": [5.75, 0.67, 1.84], "Hf10": [1.45, 8.65, 7.02], "Hf11": [9.83, 2.53, 3.53], "Hf12": [9.43, 9.12, 8.58], "Hf13": [6.83, 5.53, 8.17], "Hf14": [1.08, 7.36, 10.75], "Hf15": [6.08, 7.21, 0.32], "Hf16": [0.97, 0.13, 5.03], "Hf17": [6.47, 8.53, 9.3], "O18": [9.74, 5.62, 2.14], "O19": [7.27, 0.01, 6.18], "O20": [1.06, 9.47, 5.3], "O21": [1.35, 10.7, 2.19], "O22": [5.61, 6.73, 10.04], "O23": [9.31, 8.12, 2.23], "O24": [11.22, 6.27, -0.28], "O25": [7.49, 9.39, 7.6], "O26": [4.58, 8.04, 1.12], "O27": [2.6, 1.83, 1.89], "O28": [9.45, 2.21, 8.17], "O29": [4.78, 4.81, 3.42], "O30": [7.71, 4.03, 3.76], "O31": [6.89, 4.81, 6.34], "O32": [3.09, 2.79, 7.92], "O33": [0.94, 1.02, 6.74], "O34": [7.64, 3.45, 0.33], "O35": [2.51, 5.75, 4.5], "O36": [10.19, -0.3, 8.95], "O37": [7.93, 9.89, 9.94], "O38": [8.47, 1.25, 4.09], "O39": [7.17, 4.47, 9.86], "O40": [9.7, 3.88, 11.03], "O41": [3.83, 0.64, 9.33], "O42": [7.16, 6.43, 2.04], "O43": [5.62, 9.14, 5.75], "O44": [0.48, 1.97, 9.48], "O45": [6.55, 2.37, 5.43], "O46": [9.89, 2.95, 1.48], "O47": [4.76, 4.96, 8.35], "O48": [11.25, 4.01, 7.08], "O49": [0.69, 6.78, 6.68], "O50": [2.0, 0.77, -0.49], "O51": [8.05, 7.11, 8.97], "O52": [5.71, 2.35, 10.27], "O53": [11.26, 1.35, 3.76], "O54": [1.95, -0.84, 8.53], "O55": [7.51, 0.28, 1.08], "O56": [3.42, 7.96, 6.87], "O57": [9.55, 10.2, 0.39], "O58": [0.28, 7.05, 3.86], "O59": [8.51, 6.8, -0.02], "O60": [8.97, 4.82, 8.13], "O61": [2.76, 0.8, 4.42], "O62": [4.92, 6.66, 5.15], "O63": [4.0, 4.26, 5.93], "O64": [10.4, 7.92, 9.88], "O65": [4.52, 8.95, 9.31], "O66": [2.79, 6.28, 10.58], "O67": [2.41, 8.95, 11.32], "O68": [0.91, 8.43, 1.08], "O69": [9.02, 3.35, 5.86], "O70": [3.8, 10.9, 1.83], "O71": [0.2, 5.91, 9.16], "O72": [5.77, 7.29, 7.58], "O73": [6.1, 0.27, 3.76], "O74": [1.98, 8.13, 9.0], "O75": [10.45, 9.96, 3.64], "O76": [1.57, 5.7, 2.08], "O77": [9.32, 1.36, 10.7], "O78": [4.89, 0.57, -0.14], "O79": [2.42, 5.34, 7.86], "O80": [9.3, 6.49, 4.73], "O81": [10.82, 4.25, 3.93], "O82": [3.54, 2.85, -0.38], "O83": [6.97, 9.04, -0.13], "O84": [8.25, 8.99, 5.14], "O85": [5.72, 2.57, 1.97], "O86": [-0.79, 8.85, 7.06], "O87": [5.74, 5.06, 0.31], "O88": [2.63, 7.98, 3.17], "O89": [1.11, 3.29, 0.37], "Si90": [7.08, 0.92, 4.85], "Si91": [2.23, 2.15, 0.32], "Si92": [10.29, 5.73, 3.76], "Si93": [9.19, 3.06, 0.0], "Si94": [7.47, 3.69, 5.36], "Si95": [4.91, 7.8, 6.26], "Si96": [8.21, -0.95, 0.35], "Si97": [8.7, 6.79, 1.59], "Si98": [3.6, 4.21, 7.48], "Si99": [6.42, 3.61, 10.97], "Si100": [4.05, 5.35, 4.75], "Si101": [7.13, 9.71, 6.02], "Si102": [10.17, 1.27, 9.29], "Si103": [1.81, 6.64, 3.36], "Si104": [4.61, 1.87, -1.09], "Si105": [2.7, 0.56, 2.85], "Si106": [0.77, 5.55, 7.69], "Si107": [9.69, 3.58, 7.34], "Ta108": [9.53, 5.81, 10.0]}}, "gap_in_hse06_ev": 6.01, "gap_in_r2scan_ev": 4.84, "levels": [{"charges": "+1/0", "above_valence_edge_in_hse06_ev": 4.17, "below_conduction_edge_in_hse06_ev": 1.84, "above_valence_edge_in_r2scan_ev": 3.38}, {"charges": "0/−1", "above_valence_edge_in_hse06_ev": 5.04, "below_conduction_edge_in_hse06_ev": 0.97, "above_valence_edge_in_r2scan_ev": 4.26}], "vertical_levels": [{"from_charge": "+1", "to_charge": "0", "above_valence_edge_in_hse06_ev": 5.28, "below_conduction_edge_in_hse06_ev": 0.73}, {"from_charge": "0", "to_charge": "+1", "above_valence_edge_in_hse06_ev": 2.58, "below_conduction_edge_in_hse06_ev": 3.43}, {"from_charge": "0", "to_charge": "−1", "above_valence_edge_in_hse06_ev": 6.15, "below_conduction_edge_in_hse06_ev": -0.14, "notes_on_hse06": ["Here it lies within the conduction band."]}, {"from_charge": "−1", "to_charge": "0", "above_valence_edge_in_hse06_ev": 4.0, "below_conduction_edge_in_hse06_ev": 2.01}], "u_by_charge_in_hse06_ev": {"0": 0.86}, "states_in_hse06": [{"charge": "+1", "unpaired_electrons": 0, "lowest_of_the_charges_tried_at_fermi_levels": "below 4.17 eV", "formation_energy_in_r2scan_ev": 0.36, "correction_included_in_hse06_ev": 0.09, "bonds_of_the_added_Ta": "O at 1.99, O at 2.03, O at 2.04, O at 2.05, O at 2.07, O at 2.13, O at 2.18 Å", "unpaired_electrons_tried_in_either_method": [0], "starts": {"HSE06": 1, "r²SCAN": 7}, "largest_force_ev_per_angstrom": 0.034, "relaxed_positions_of_atoms_that_moved_over_0.15_angstrom": {"O23": [9.3, 8.13, 2.07], "O42": [7.2, 6.41, 1.9], "O59": [8.63, 6.71, -0.16]}}, {"charge": "0", "unpaired_electrons": 1, "carriers": "on or beside the defect", "lowest_of_the_charges_tried_at_fermi_levels": "above 4.17 eV and below 5.04 eV", "formation_energy_in_r2scan_ev": 3.74, "bonds_of_the_added_Ta": "O at 2.05, O at 2.07, O at 2.08, O at 2.12, O at 2.14, O at 2.17, O at 2.38 Å", "atoms_with_most_spin": [{"atom": "Ta108", "spin": 0.74}], "other_minima": [{"uncorrected_energy_over_this_in_hse06_ev": 0.05, "unpaired_electrons": 1}], "unpaired_electrons_tried_in_either_method": [1], "starts": {"HSE06": 2, "r²SCAN": 9}, "largest_force_ev_per_angstrom": 0.028, "relaxed_positions_of_atoms_that_moved_over_0.15_angstrom": {"Hf3": [9.87, 8.28, 4.87], "Hf12": [9.55, 9.38, 8.45], "Hf14": [0.95, 7.53, 10.69], "Hf16": [1.16, 0.12, 5.13], "O20": [1.69, 9.64, 5.34], "O24": [11.11, 6.32, -0.38], "O27": [2.5, 1.76, 1.71], "O28": [9.32, 2.36, 8.19], "O31": [6.78, 4.69, 6.37], "O36": [10.21, -0.07, 8.75], "O44": [0.41, 2.22, 9.42], "O50": [2.0, 0.98, -0.82], "O51": [8.08, 6.99, 9.1], "O53": [11.25, 1.2, 3.79], "O56": [3.45, 7.81, 6.99], "O60": [8.86, 4.91, 8.02], "O61": [2.78, 0.95, 4.3], "O63": [3.85, 4.31, 6.01], "O64": [10.73, 8.54, 9.71], "O66": [2.67, 6.4, 10.66], "O67": [2.32, 9.11, 11.3], "O71": [-0.08, 6.07, 9.12], "O75": [10.66, 9.79, 3.8], "O79": [2.27, 5.34, 8.01], "O80": [9.27, 6.33, 4.73], "O84": [8.05, 8.86, 5.08], "O86": [-0.74, 9.01, 6.84], "O89": [1.18, 3.42, 0.26], "Si91": [2.25, 2.24, 0.17], "Si98": [3.47, 4.25, 7.57], "Si102": [10.15, 1.45, 9.25], "Ta108": [9.39, 5.59, 10.01]}}, {"charge": "−1", "unpaired_electrons": 2, "carriers": "on or beside the defect", "lowest_of_the_charges_tried_at_fermi_levels": "above 5.04 eV", "formation_energy_in_r2scan_ev": 7.99, "correction_included_in_hse06_ev": 0.25, "bonds_of_the_added_Ta": "O at 2.07, O at 2.14, O at 2.19, O at 2.23, O at 2.25, O at 2.26, O at 2.36 Å", "atoms_with_most_spin": [{"atom": "Ta108", "spin": 1.36}], "other_minima": [{"uncorrected_energy_over_this_in_hse06_ev": 0.17, "unpaired_electrons": 2}, {"uncorrected_energy_over_this_in_hse06_ev": 0.32, "unpaired_electrons": 0}], "unpaired_electrons_tried_in_either_method": [0, 2], "starts": {"HSE06": 3, "r²SCAN": 16}, "largest_force_ev_per_angstrom": 0.011, "relaxed_positions_of_atoms_that_moved_over_0.15_angstrom": {"O39": [7.03, 4.3, 9.77], "O52": [5.71, 2.22, 10.37], "O64": [10.5, 8.05, 9.89], "Ta108": [9.63, 5.98, 9.99]}}]}